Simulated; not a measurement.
{"material": "amorphous As₃₅Te₆₀Se₅", "nominal_atomic_percent": {"As": 35.0, "Se": 5.0, "Te": 60.0}, "how_its_cells_were_made": "A learned potential (a NEP) cooled 6 melts of about 100 atoms (starting temperature 1200 K) at 0.7 K/ps, under 0.3 GPa, and another, PET-MAD, annealed them. VASP, in r²SCAN+rVV10 without spin, then relaxed each glass's atoms and volume at 0 K. The melts were cooled under a load, which was chosen to bring six trial glasses near their measured densities. So fast a quench leaves more disorder than a real glass has, and the composition may really crystallise or unmix.", "cell": "Number 2 of 6. One cell's values scatter about the glass's.", "atoms_in_the_cell": {"As": 36, "Se": 5, "Te": 61}, "structure": {"method": "A learned potential's quench, last relaxed in r²SCAN+rVV10 by our DFT code.", "cubic_cell_side_angstrom": 15.061, "positions_angstrom": {"As": [[5.55, 9.5, 12.14], [5.98, 12.3, 6.26], [10.47, 13.43, 12.91], [2.26, 13.79, 5.53], [3.55, 6.75, 3.29], [13.52, 0.81, 5.56], [5.96, 9.52, 8.44], [14.52, 3.59, 7.26], [10.92, 2.11, 7.17], [11.47, 7.64, 2.74], [0.6, 10.39, 6.26], [4.03, 5.05, 9.56], [8.54, 1.21, 11.61], [11.14, 0.11, 5.69], [1.07, 9.76, 14.85], [2.44, 3.78, 11.03], [5.34, 13.55, 8.4], [11.42, 14.38, 10.83], [4.7, 13.43, 2.52], [7.71, 8.01, 0.96], [13.95, 5.86, 8.07], [12.22, 11.2, 4.3], [4.12, 8.41, 1.54], [8.29, 1.25, 1.46], [10.37, 4.45, 1.42], [11.7, 6.35, 4.81], [8.33, 4.26, 8.18], [7.58, 7.74, 9.03], [13.78, 10.04, 0.55], [9.78, 13.21, 9.32], [2.66, 11.94, 10.95], [1.23, 6.57, 8.6], [11.91, 10.6, 11.78], [4.23, 11.74, 0.73], [12.65, 3.13, 5.69], [3.13, 13.44, 14.37]], "Se": [[2.36, 4.56, 7.87], [5.38, 3.22, 8.77], [7.43, 10.42, 6.78], [3.04, 12.79, 8.67], [8.22, 14.25, 12.81]], "Te": [[13.85, 8.82, 11.89], [0.83, 5.88, 11.15], [14.17, 12.59, 0.71], [0.32, 9.94, 8.83], [6.2, 2.31, 12.53], [10.28, 2.43, 13.36], [8.85, 3.11, 5.87], [11.38, 13.0, 7.23], [1.66, 0.33, 11.76], [10.68, 10.04, 9.54], [6.68, 6.07, 7.21], [2.89, 2.71, 4.18], [10.64, 5.59, 8.36], [9.95, 9.82, 3.97], [11.24, 0.19, 14.69], [6.28, 1.64, 3.09], [4.94, 0.01, 0.51], [12.63, 7.12, 13.74], [3.24, 9.36, 10.87], [3.49, 7.8, 5.69], [14.19, 7.04, 5.72], [10.24, 6.49, 12.55], [7.66, 3.6, 0.11], [8.79, 13.73, 3.06], [1.83, 3.36, 0.21], [9.21, 6.09, 3.14], [8.41, 0.35, 8.74], [14.91, 12.95, 6.12], [7.85, 14.2, 6.15], [13.77, 2.27, 9.41], [5.74, 6.68, 14.95], [8.06, 12.42, 0.75], [1.35, 7.12, 15.02], [6.5, 7.11, 11.38], [10.2, 8.14, 6.27], [5.64, 4.22, 1.95], [12.87, 5.26, 1.97], [14.59, 3.23, 13.8], [13.94, 9.5, 3.2], [2.25, 10.56, 2.03], [8.54, 9.3, 13.84], [5.19, 0.38, 6.41], [2.22, 14.21, 3.0], [0.27, 3.31, 3.29], [0.49, 0.14, 9.23], [11.83, 13.02, 2.32], [12.75, 9.2, 7.73], [3.72, 4.17, 13.29], [10.47, 2.15, 2.69], [14.4, 0.51, 13.24], [10.27, 10.72, 0.48], [4.78, 1.29, 10.35], [14.16, 0.81, 3.0], [4.69, 12.87, 12.35], [13.37, 12.63, 10.94], [3.2, 10.54, 5.71], [11.03, 4.4, 10.87], [2.23, 1.34, 6.5], [6.21, 9.42, 2.72], [0.97, 6.73, 2.67], [6.91, 10.98, 10.42]]}}, "density": {"method": "The volume that VASP's r²SCAN+rVV10 gave after the learned potential's quench.", "known_error": "It was about 4% under the measured density in 32 chalcogenide glasses and films.", "g_per_cm3": 5.29}, "thermal_conductivity": {"method": "Calculated by the harmonic theory of Allen and Feldman, in r²SCAN+rVV10 without spin, by our plane-wave PAW DFT code. That relaxed the cell's atoms again at its volume, to 0.003 eV/Å, and found its force constants by perturbation theory, at 300 eV and Γ. They were interpolated to 4×4×4 wavevectors, with the long-ranged forces of the Born charges. A mode's diffusivity sums its couplings to the others by the heat flux, and we gave that sum's delta function a Gaussian's standard deviation of 0.29 meV, which is four spacings of the lower half of the modes. The modes have Bose–Einstein statistics, and the structure is frozen at every temperature. Anharmonicity, the long free paths of sound waves, any electrons' heat and a film's interfaces are left out.", "known_error": "It usually reads low, and it failed its check on changes. For about 35 chalcogenide glasses and films at room temperature, it gave a median of about 0.75 of the measured value, and 0.6 to 1.15 for eight in ten. Most bulk selenides read about 0.7, as did Ge₂Sb₂Te₅, the best-measured film, while one laboratory's films and two Te-rich glasses mostly read high. It followed the changes among bulk Ge–Ga–Se glasses, but among like tellurides it did worse than assuming none. Other temperatures are unchecked, and many such glasses soften or crystallise below 600 K.", "cautions": ["Some of these results are doubtful; see the notes after them."], "at_300_k_w_per_m_k": 0.133, "along_x_y_and_z_at_300_k_w_per_m_k": [0.132, 0.144, 0.122], "by_temperature_w_per_m_k": {"100 K": 0.125, "150 K": 0.13, "200 K": 0.132, "250 K": 0.132, "300 K": 0.133, "400 K": 0.133, "500 K": 0.134, "600 K": 0.134}, "notes_on_the_results": {"cautions": ["In this cell, some interpolated modes away from Γ are imaginary, and are left out."]}}, "dielectric_response": {"method": "Perturbation theory in r²SCAN+rVV10 by our DFT code, on one shifted k-point, with the ions' part from the harmonic modes at Γ. One soft mode can dominate that part in a cell.", "known_error": "These weren't checked against measurements, and defect levels in a quenched cell's gap can inflate them. In 99 chalcogenide cells the electronic constant was a median 6% above that of a method in VASP, and the static one 9%. In this cell, the program warned that the k-points may be too few for this response.", "electronic_dielectric_constant": 16.3, "static_dielectric_constant": 42.6, "mean_born_charges_e": {"As": 1.16, "Se": -1.14, "Te": -0.59}}, "run_times": ["r²SCAN+rVV10 relaxation, perturbation theory with a field and Allen–Feldman sums in our DFT code (102 atoms): 3,785 s on 16 vCPUs (AMD EPYC)."]}